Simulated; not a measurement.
{"formula": "Y2Mg17Ru4", "space_group": "I-42m", "property": "electric field gradients and quadrupole couplings", "method": {"name": "r²SCAN", "program": "dft", "known_error": "In our tests on 74 crystals, 83 quadrupole couplings of various elements lay typically 10% from the measured ones, and within 25% four times in five, though small ones can be far off."}, "notes": ["The gradients are for atoms at rest. Vzz is the tensor's principal value of largest size. A coupling is the size of eQVzz/h, for the isotope's tabulated quadrupole moment Q (Stone, IAEA, INDC(NDS)-0833, 2021). A site's number counts its element's sites in the structure's order."], "caution": "Some of these results are doubtful; see the notes after them.", "structure": {"cell": {"a": 9.925, "c": 9.974}, "sites": [["Y", "4e", 0, 0, 0.3315], ["Mg", "2a", 0, 0, 0], ["Mg", "8g", 0.3072, 0, 0.5], ["Mg", "8i", 0.2164, 0.2164, 0.0692], ["Mg", "16j", 0.0492, 0.2957, 0.8112], ["Ru", "8i", 0.1821, 0.1821, 0.3333]], "relaxed_in": "r²SCAN", "starting_structure": "a guess, made by putting other elements into another crystal's structure, and relaxing or resizing it with learned potentials"}, "values": {"sites": {"Y": {"Vzz_1e21_V_per_m2": 3.42, "asymmetry": 0.23}, "Mg1": {"Vzz_1e21_V_per_m2": 0.09, "asymmetry": 0.0, "Vzz_axis": "along c (towards a neighbouring Y)", "isotope": "25Mg", "quadrupole_coupling_size_MHz": 0.415, "highest_NQR_line_MHz": 0.124}, "Mg2": {"Vzz_1e21_V_per_m2": -2.97, "asymmetry": 0.35, "Vzz_axis": "at 27° to its shortest bond (to Ru)", "isotope": "25Mg", "quadrupole_coupling_size_MHz": 14.3, "highest_NQR_line_MHz": 4.19}, "Mg3": {"Vzz_1e21_V_per_m2": -3.23, "asymmetry": 0.08, "Vzz_axis": "towards a neighbouring Ru", "isotope": "25Mg", "quadrupole_coupling_size_MHz": 15.6, "highest_NQR_line_MHz": 4.66}, "Mg4": {"Vzz_1e21_V_per_m2": -2.75, "asymmetry": 0.13, "Vzz_axis": "at 18° to its shortest bond (to Ru)", "isotope": "25Mg", "quadrupole_coupling_size_MHz": 13.2, "highest_NQR_line_MHz": 3.95}, "Ru": {"Vzz_1e21_V_per_m2": 11.7, "asymmetry": 0.12, "isotope": "101Ru", "quadrupole_coupling_size_MHz": 130, "highest_NQR_line_MHz": 38.9}}}, "ground_state": {"method": "r²SCAN", "program": "dft", "energy_above_hull_meV_per_atom": 76, "magnetic_order": "none"}, "notes_on_the_results": {"notes": ["At Mg1, a coarser mesh of k-points changes the gradient by 9%.", "At Y and Ru, a coarser mesh of k-points may change the gradient by up to a quarter, or by 0.04 × 10²¹ V/m² where it is small."]}, "run_times": {"this_property": ["r²SCAN single point with electric field gradients, 2 runs (23 atoms): 18 s (8×8×8 k-mesh) and 19 s (192 k-points) on 16 vCPUs."]}}